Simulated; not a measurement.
{"formula": "Ta6PtGa", "space_group": "Pm-3", "property": "relaxed structure and formation energy", "method": {"name": "r²SCAN", "program": "our DFT code", "known_error": "On alloys and other crystals with few anions or none in our tests, it missed measured formation enthalpies by 0.05 eV per atom and volumes by 1.5% on average. Its competing phases and elements may have used any of our builds. Put on one zero, their energies agreed within 0.13 meV per atom in nine of ten, but about one magnetic run in fifty ended in another state."}, "notes": ["A learned potential took the relaxation's first steps, and DFT finished it. No distortion of lower symmetry was looked for, except any that an order of spins or orbitals brings, so the crystal may be unstable against one.", "The values with spin–orbit coupling rest on a further run, with no atom moved. All the others leave it out. In our tests on six compounds, our DFT code and VASP differed by 0.01 eV per atom on average in the coupling's effect on the formation energy.", "The hull is built from a list of measured and predicted phases of these elements, in the same method. Most of those were relaxed by a learned potential and then loosely by DFT, which in a few left the potential's cell as it was.", "In our tests the cohesive energies of 22 transition metals missed by 0.4 eV per atom on average, and a compound carries its elements' errors in proportion.", "The states at the Fermi level are averaged over about 0.1 eV.", "The formation energy is relative to bcc Ta, fcc Pt and α-Ga.", "Our list of phases has no other structure of this formula, so none was compared."], "caution": "Some of these results are doubtful; see the notes after them.", "values": {"formation_energy_eV_per_atom": -0.302, "energy_above_hull_meV_per_atom": 67, "cohesive_energy_eV_per_atom": 7.33, "band_gap_eV": 0.0, "states_at_fermi_level_per_eV_per_atom": 1.2, "unenhanced_sommerfeld_coefficient_mJ_per_K2_per_mol_of_atoms": 2.82, "density_g_per_cm3": 16.29, "volume_Å3_per_atom": 17.21, "magnetic_order": "none", "formation_energy_with_spin_orbit_eV_per_atom": -0.319, "band_gap_with_spin_orbit_eV": 0.0, "states_at_fermi_level_with_spin_orbit_per_eV_per_atom": 1.04, "dimensions_of_bonding": 3, "is_polar": false, "nearest_neighbours_Å": {"Ta–Ta": 2.56, "Ta–Pt": 2.88, "Ta–Ga": 2.89}, "neighbours": {"Ta": "10 Ta (1 at 2.56, 1 at 2.60 and 8 at 3.16 Å), 2 Pt at 2.88 Å and 2 Ga at 2.89 Å", "Pt": "12 Ta at 2.88 Å [icosahedron]", "Ga": "12 Ta at 2.89 Å [icosahedron]"}, "lowest_mixture_of_other_formulas": [{"formula": "Ta13Pt3", "space_group": "Pmmm", "share_of_atoms": 0.667, "formation_energy_eV_per_atom": -0.381, "structure_is_from": "our own calculations"}, {"formula": "Ta3Ga2", "space_group": "P4/mbm", "share_of_atoms": 0.208, "formation_energy_eV_per_atom": -0.364, "structure_is_from": "the Materials Project"}, {"formula": "Ta2Ga", "space_group": "I4/mcm", "share_of_atoms": 0.125, "formation_energy_eV_per_atom": -0.308, "structure_is_from": "OQMD"}], "energy_above_that_mixture_meV_per_atom": 67}, "structure": {"cell": {"a": 5.163}, "sites": [["Ta", "6f", 0.2483, 0, 0.5], ["Pt", "1a", 0, 0, 0], ["Ga", "1b", 0.5, 0.5, 0.5]], "relaxed_in": "r²SCAN", "before_relaxation": {"source": "a calculated one, made by putting other elements into a structure from the Materials Project or the Crystallography Open Database and relaxing it with the learned potential PET-OMat", "space_group": "Pm-3", "cell": {"a": 5.185}, "sites": [["Ta", "6f", 0.2488, 0, 0.5], ["Pt", "1a", 0, 0, 0], ["Ga", "1b", 0.5, 0.5, 0.5]]}}, "notes_on_the_results": {"notes": ["No lower state came from starting with parallel or opposed spins.", "Spin–orbit coupling's change in the states at the Fermi level is so large that it may come from a sharp peak in the density of states, and is then unreliable."]}, "run_times": {"relaxation_and_ground_state": ["The learned potential PET-MAD, first guess at the structure, which DFT may not use (8 atoms): 16 s on 4 vCPUs (Intel Xeon).", "Our DFT code, r²SCAN single point, 17 runs: from 4 s (8 atoms, 250 k-points, light settings) to 50 s (16 atoms, 128 k-points, spin-polarised, light settings) on 4 vCPUs, summing to 4.5 min.", "Our DFT code, r²SCAN relaxation (8 atoms, 250 k-points, 5 steps): 16 s on 4 vCPUs (AMD EPYC 7R43).", "Our DFT code, r²SCAN single point with band energies (8 atoms, 432 k-points, bands at 100 k-points): 7 s on 4 vCPUs (AMD EPYC 9R45).", "Our DFT code, r²SCAN single point with density of states (8 atoms, 128 k-points, 1,024-point k-mesh for the density of states): 6 s on 4 vCPUs (AMD EPYC 9R45).", "Our DFT code, r²SCAN+SOC single point with density of states (8 atoms, 128 k-points, 1,024-point k-mesh for the density of states): 17 s on 4 vCPUs (Intel Xeon 6975P-C).", "Together these used 22 vCPU-minutes."]}}